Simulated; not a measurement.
{"formula": "LaCuAl6", "space_group": "P4/mmm", "property": "electric field gradients and quadrupole couplings", "method": {"name": "r²SCAN", "program": "dft", "known_error": "In our tests on 74 crystals, 83 quadrupole couplings of various elements lay typically 10% from the measured ones, and within 25% four times in five, though small ones can be far off."}, "notes": ["The gradients are for atoms at rest. Vzz is the tensor's principal value of largest size. A coupling is the size of eQVzz/h, for the isotope's tabulated quadrupole moment Q (Stone, IAEA, INDC(NDS)-0833, 2021). A site's number counts its element's sites in the structure's order."], "caution": "Some of these results are doubtful; see the notes after them.", "values": {"sites": {"La": {"Vzz_1e21_V_per_m2": 5.59, "asymmetry": 0.0, "isotope": "139La", "quadrupole_coupling_size_MHz": 27.9, "highest_NQR_line_MHz": 5.97}, "Cu": {"Vzz_1e21_V_per_m2": 1.83, "asymmetry": 0.0, "Vzz_axis": "along c", "isotope": "63Cu", "quadrupole_coupling_size_MHz": 9.73, "highest_NQR_line_MHz": 4.87}, "Al1": {"Vzz_1e21_V_per_m2": -0.46, "asymmetry": 0.0, "isotope": "27Al", "quadrupole_coupling_size_MHz": 1.61, "highest_NQR_line_MHz": 0.484}, "Al2": {"Vzz_1e21_V_per_m2": -1.4, "asymmetry": 0.86, "isotope": "27Al", "quadrupole_coupling_size_MHz": 4.98, "highest_NQR_line_MHz": 1.35}}}, "structure": {"cell": {"a": 4.337, "c": 8.164}, "sites": [["La", "1a", 0, 0, 0], ["Cu", "1b", 0, 0, 0.5], ["Al", "2h", 0.5, 0.5, 0.1539], ["Al", "4i", 0, 0.5, 0.3365]], "relaxed_in": "r²SCAN", "starting_structure": "a calculated one from the Alexandria database"}, "ground_state": {"method": "r²SCAN", "program": "dft", "energy_above_hull_meV_per_atom": 10, "magnetic_order": "none"}, "notes_on_the_results": {"notes": ["By Löwdin's projections, Cu's d orbitals hold 9.68 electrons, and dxy + dx²−y² − (dxz + dyz)/2 − dz² is −0.02, with z along the axis of Vzz. These counts move charge from anions to cations, so they compare only between sites with like neighbours, and to about 0.03 electron. A positive imbalance makes Vzz more positive, but uneven p orbitals, which aren't counted, often outweigh it.", "At La, Al1 and Al2, a coarser mesh of k-points may change the gradient by up to a quarter, or by 0.04 × 10²¹ V/m² where it is small.", "Where the asymmetry is near 1, Vzz's sign and axis say little."]}, "run_times": {"this_property": ["r²SCAN single point with electric field gradients (8 atoms, 2,560 k-points): 11 s on 16 vCPUs (AMD EPYC).", "r²SCAN single point with electric field gradients (8 atoms, 1,210 k-points): 18 s on 4 vCPUs (AMD EPYC).", "r²SCAN single point (8 atoms, 576 k-points): 18 s on 4 vCPUs (AMD EPYC).", "Together these used 5.3 vCPU-minutes."]}}